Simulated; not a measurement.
{"formula": "In2TeS2", "space_group": "I4_1md", "property": "large polarons", "method": {"name": "r²SCAN+rVV10, by Fröhlich's model and Feynman's solution of it, from the band masses, the Born charges and the vibrations at Γ, with the response to a field in r²SCAN", "program": "dft", "known_error": "In our tests on six simple semiconductors and halides, the electrons' coupling lay within 20% of the value that follows from measurements in five (listed by Devreese, arXiv:cond-mat/0004497) and was half of it in CuCl (whose measured phonon we took from memory), and holes, edges of d or f bands and compounds of Pb, Bi or Po weren't tested."}, "notes": ["Spin–orbit coupling is left out. Where the edge is made of the p, d or f levels of In or Te, it can change a mass severalfold, and the other values change with the mass.", "Masses are in electron masses, at the polar phonons' energy from each band edge, and α is the Fröhlich coupling. The model leaves out short-range forces, which can trap a carrier whatever its α.", "Here k is in the reciprocal vectors of the cell that is given.", "The remaining notes are on the crystal's structure and ground state.", "The gap in r²SCAN+rVV10 is typically 20 to 30% too narrow, by our tests."], "structure": {"cell": {"a": 7.529, "c": 10.933}, "sites": [["In", "8b", 0, 0.2285, 0], ["Te", "4a", 0, 0, 0.5844], ["S", "8b", 0, 0.2554, 0.2255]], "relaxed_in": "r²SCAN+rVV10", "starting_structure": "a calculated one, made by putting other elements into a structure from the Materials Project or the Crystallography Open Database and relaxing it with the learned potential PET-OMat"}, "values": {"electron_frohlich_coupling": 0.715, "electron_polaron_binding_meV": 18, "electron_polaron_mass_m_e": 0.26, "hole_frohlich_coupling": null, "hole_polaron_binding_meV": null, "hole_polaron_mass_m_e": null, "mean_longitudinal_polar_phonon_meV": 25}, "ground_state": {"method": "r²SCAN+rVV10", "program": "dft", "energy_above_hull_meV_per_atom": 34, "magnetic_order": "none"}, "notes_on_the_results": {"notes": ["ε∞ is 5.53 and ε₀ is 8.31, and 1/ε∞ − 1/ε₀, as a mean over directions, is 0.0600. The longitudinal polar modes that screen most lie between 6 and 39 meV. One mean stands for them only roughly.", "Electrons, at Γ: the conductivity mass is 0.23, and α uses ⟨√m⟩² = 0.23. Summed over the polar modes, α is 0.72, and with a mean phonon of 25 meV the length √(ħ/2mω) is 25.5 Å. The polaron is bound by 18.1 meV, and its mass is 0.26.", "Holes, at a point near k = (0.36, 0.31, 0): the conductivity mass is 2.3, and α uses ⟨√m⟩² = 2.6. Summed over the polar modes, α is 2.38, and with a mean phonon of 25 meV the length √(ħ/2mω) is 7.6 Å. The polaron is bound by 61.7 meV, and its mass is 4.1. With the band's anisotropy, the coupling is taken to add to the polaron's mass as α = 2.77 would in a round band. By direction and band, the masses run from about 1.2 to 4.5 or more, so one mass stands for them only roughly. None of these numbers for the holes counts as a value, since in r²SCAN+rVV10 another valley, or a flat stretch of the band, lies within 0.05 eV of their edge, and the model leaves that out."]}, "run_times": {"this_property": ["r²SCAN+rVV10 finite-difference Γ-point phonons with their ground state (10 atoms, 75 k-points): 2.0 min on 16 vCPUs (AMD EPYC).", "r²SCAN DFPT permittivity and Born charges with their ground state (10 atoms, 75 k-points, 144-point k-mesh for the field's response in a reduced basis): 2.1 min on 16 vCPUs (AMD EPYC).", "r²SCAN+rVV10 single point with band energies, 2 runs (10 atoms, 3×3×3 k-mesh): 17 s (bands at 49 k-points) and 23 s (bands at 197 k-points) on 16 vCPUs (AMD EPYC).", "r²SCAN+rVV10 single point with band energies, 3 runs (10 atoms, 3×3×3 k-mesh): from 9 s (bands at 3 k-points) to 23 s (bands at 1 k-point) on 4 vCPUs (AMD EPYC), summing to 47 s.", "Together these used 80 vCPU-minutes."]}}